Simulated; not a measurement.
{"formula": "SrCaCuAl", "space_group": "R3m", "property": "one free layer's structure and bands, and the energy to peel it off the crystal", "method": {"name": "r²SCAN+rVV10", "program": "dft", "known_error": "In our tests its exfoliation energies lay within the wide scatter of measurements for three crystals and 35% under the one measurement for a fourth, and of gapless layers only graphene has been compared, whose work function it put 0.3 eV too low."}, "notes": ["The layer is polar, so its work functions are for its lower face and then its upper one, by the heights in its structure.", "The layer's values leave out spin–orbit coupling.", "The layer was relaxed with about 14 Å of vacuum between its images, keeping its symmetry, and wasn't tested for distortions or unstable vibrations. Its cell is converged to about 0.3% by its stress, with any steps made between relaxations in fixed cells.", "The space group and the ground state are the bulk crystal's, as are the sizes of the errors in the later notes, though their warnings about the method hold for the layer too."], "caution": "Some of these results are doubtful; see the notes after them.", "values": {"exfoliation_energy_meV_per_Å2": 39.5, "exfoliation_energy_meV_per_atom": 161, "exfoliation_energy_from_a_better_stacking_meV_per_Å2": 40.0, "layer_band_gap_eV": 0.0, "layer_work_function_eV": [2.77, 2.59], "layer_step_in_vacuum_level_eV": 0.18, "layer_magnetic_order": null, "layer_thickness_between_outermost_nuclei_Å": 3.8, "layer_strain_when_freed_percent": 1.3, "layer_spacing_in_the_crystal_Å": 7.63, "shortest_contact_between_layers_Å": 4.39}, "structure": {"free_layer": {"layer_group_in_its_standard_setting": "p3m1", "cell": {"a": 4.398, "b": 4.398, "gamma": 120.0}, "columns": ["element", "x", "y", "height_Å"], "atoms": [["Sr", 0.0, 0.0, -1.9], ["Ca", 0.0, 0.0, 1.9], ["Cu", 0.3333, 0.6667, 0.165], ["Al", 0.6667, 0.3333, 0.14]], "relaxed_in": "r²SCAN+rVV10"}, "bulk_crystal": {"cell": {"a": 4.339, "c": 22.881}, "sites": [["Sr", "3a", 0, 0, 0], ["Ca", "3a", 0, 0, 0.1757], ["Cu", "3a", 0, 0, 0.4276], ["Al", "3a", 0, 0, 0.7606]], "relaxed_in": "r²SCAN+rVV10", "starting_structure": "a calculated one from the Alexandria database"}}, "ground_state": {"method": "r²SCAN+rVV10", "program": "dft", "energy_above_hull_meV_per_atom": 80, "magnetic_order": "ferromagnetic", "kind_of_order_is_decided_in_this_method": false}, "notes_on_the_results": {"notes": ["Those differ slightly, which adds to the error of any difference between the runs, and can by itself fail a check.", "By an estimate from runs of rigid layers, the crystal would gain 0.5 meV/Å² by sliding its layers to another stacking.", "The crystal's moments died in the free layer, and its values are without them. But its runs passed through a lower state on the way, so it may well be magnetic, and no order is given.", "The shortest contact between the crystal's layers is Sr–Ca, which may be partly a chemical bond, unlike those in the van der Waals crystals of our tests.", "The remaining notes are on the crystal's structure and ground state.", "The magnetic order is undecided, since no order with opposed spins was tried. DFT often gives a metal weak moments that the real one lacks, so this one's may not be real."]}, "run_times": {"this_property": ["r²SCAN+rVV10 single point, 4 runs (4 atoms, 1,521 k-points, spin-polarised): 33 s to 1.9 min each on 16 vCPUs, summing to 4.3 min.", "r²SCAN+rVV10 single point, 4 runs (4 atoms, 169 k-points, cell with vacuum): from 37 s to 2.9 min (spin-polarised) on 4 vCPUs (Intel Xeon), summing to 7.2 min.", "r²SCAN+rVV10 relaxation in a fixed cell, 3 runs (4 atoms, 169 k-points, cell with vacuum): from 64 s (3 steps) to 2.2 min (4 steps) on 4 vCPUs (Intel Xeon), summing to 4.8 min.", "r²SCAN+rVV10 single point with band energies (4 atoms, 169 k-points, bands at 111 k-points, cell with vacuum): 10 s on 16 vCPUs (AMD EPYC).", "Together these used 2.0 vCPU-hours."]}}